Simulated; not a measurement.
{"formula": "TaV2Fe3", "space_group": "P4/mmm", "property": "magnetic moments under pressure", "method": {"name": "r²SCAN, from cells of slightly less and more volume with the shape and atoms relaxed, at 0 K", "program": "dft", "known_error": "In our tests of r²SCAN on three strongly magnetic metals, the net moment's fall with pressure was within 12% of the measured one in two of them, but three times too small in YFe₂, and in 29 crystals whose d ln m/d ln V was 1 or more, another meta-GGA found no magnetic order in half, and typically differed by a factor of two in the rest."}, "notes": ["r²SCAN can give V, Cr or Mn moments that are too large, or that the real metal lacks, and may then make it far too soft. In one test, on ten metals in which a third or more of the atoms were of those elements and had at least 1 μB, three bulk moduli were 24 to 43% below the measured ones, and the rest within 18%.", "The values leave out spin–orbit coupling.", "The remaining notes are on the crystal's structure and ground state.", "r²SCAN puts the magnetic metals Cr, Fe and Co too low in energy beside many of their compounds, so one that has been made can seem unstable, most of all where that element is among its competing phases.", "r²SCAN can give a metal moments that are too large, or that the real one lacks, and can choose the wrong order."], "values": {"log_moment_slope_with_log_volume": 2.76, "hydrostatic_bulk_modulus_GPa": 141}, "structure": {"cell": {"a": 2.959, "c": 9.042}, "sites": [["Ta", "1a", 0, 0, 0], ["V", "2g", 0, 0, 0.3384], ["Fe", "1d", 0.5, 0.5, 0.5], ["Fe", "2h", 0.5, 0.5, 0.1858]], "relaxed_in": "r²SCAN", "starting_structure": "a calculated one from the Alexandria database"}, "ground_state": {"method": "r²SCAN", "program": "dft", "energy_above_hull_meV_per_atom": 94, "magnetic_order": "ferrimagnetic"}, "notes_on_the_results": {"notes": ["With 2% less and more volume (steps of 0.02 in ln V), and the shape and atoms relaxed, in the same magnetic order, the pressure changes by +2.92 and −2.71 GPa, which is a bulk modulus of 141 GPa. Each 1% of volume changes a by 0.35% and c by 0.31%.", "The integral of the spin density's size, which is 1.74 μB per atom, changes by −5.70% when squeezed and by +5.33% when stretched, so d ln m/d ln V is 2.76. The net moment changes by −0.063 and +0.056 μB per formula unit."]}, "run_times": {"this_property": ["r²SCAN relaxation in a fixed cell, 5 runs (6 atoms, 1,152 k-points, spin-polarised): from 9 s to 43 s (both of those: 3 steps) on 16 vCPUs, summing to 1.7 min."]}}